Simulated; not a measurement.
{"material": "amorphous La₀.₉Zn₀.₁O₁.₄₅ on Ga₂AsP", "family": "amorphous insulators on silicon, germanium and other cubic channels", "design": {"channel": "Ga2AsP", "host": "La", "guest": "Zn", "share": 0.1, "nitrogen": 0}, "what": "one periodic stack of amorphous La₀.₉Zn₀.₁O₁.₄₅ and Ga₂AsP(001), with two interfaces", "formula": "Ga48La42Zn5As20O80P20", "method": "A stack is periodic, with two abrupt interfaces on Ga₂AsP(001), and has no native oxide, interlayer, hydrogen or fixed charge. Both of the channel's faces end in Ga. The insulator has just enough extra anions to take the electrons of the faces' cut bonds. The channel is an unstrained, ordered cell of eight atoms, and not a random alloy. The insulator was melted and quenched between the faces by the learned potential PET-MAD, with every mass set to 25 u, under restraints that keep the channel whole, its back bonds free of anions, the anions apart and the film unpolarised. Then r²SCAN relaxed it for up to about eight steps at one k-point, with the channel's inner planes held, and lined up the two sides by the potentials at their atoms. The insulator's edges are medians over 6 cells of the glass alone, which PET-MAD quenched and r²SCAN relaxed. They are from PBE0 with 1/ε∞ of exact exchange, in one snapshot of PET-MAD's zero-point and 300 K vibrations. The channel's edges are HSE06's at r²SCAN's lattice, with the valence edge raised as spin–orbit coupling raises r²SCAN's. The code is our DFT code, but for the channel's lattice and spin–orbit shift and the glass's ε∞, which are VASP's.", "check_against_measurements": {"summary": "This method failed its check, against internal photoemission from one group on 12 channels and photoemission from seven groups on silicon. Between channels, a change in the insulator's conduction edge over the channel's valence edge was 0.68 eV off (root mean square), where 0.5 was allowed and predicting no change gives 0.70. A change of insulator was 0.69 eV off for electrons, against 0.64, and 0.87 for holes, against 0.92. Without silica, both were about twice as far off as predicting no change. Against internal photoemission, the conduction edges of insulators other than silica lay 0.5 eV too low on silicon, on average, and 0.5 eV too high on germanium. Barriers for holes were 0.7 eV too high on average, and Al₂O₃'s and HfO₂'s on silicon 0.9 to 2.3 eV too high. Nine of the alloy channels weren't compared, SiGe among them. The channel's gap, which the barrier for electrons subtracts, is unchecked, as are the density, the permittivity and the bonds.", "properties": {}}, "caveats": ["The potential feels no long-range field, and it sets where the ions near the interface end up, and so the interface's dipole. Melting eight pairs again in r²SCAN moved their mean barriers by up to 0.7 eV, and the standard errors leave that out.", "A stack has a gap if r²SCAN gives it over 0.3 eV at its one k-point. The others are averaged in, and the mean is unsound if they are the majority.", "By our own rule, a cell is partly crystallised if its cations' strongest Bragg peak is over half a perfect crystal's. Glassy ones have 0.15 to 0.4 of it, and some lie between.", "The hybrid's gaps of these glasses can miss those of real films by about 2 eV either way. Silica's is 9.9 eV against a measured 8.9 (Afanas'ev and Stesmans, 2000)."], "this_stack": {"electron_barrier_ev": 1.518, "hole_barrier_ev": 1.811, "r2scan_gap_at_one_k_point_ev": 2.038}, "mean_of_all_stacks": {"electron_barrier_ev": 1.378, "hole_barrier_ev": 1.951, "percent_with_a_gap": 100.0}, "partly_crystallised": false, "strongest_bragg_peak_of_the_cations": 0.22, "mean_atom_of_the_channel_faces": {"bonds_to_insulator_anions": 1.938, "bonds_to_insulator_cations": 0.0, "bonds_along_the_face": 0.0, "share_with_under_four_bonds": 0.125}, "largest_force_left_ev_angstrom": 0.3, "quench_ps": 14.4, "structure_from_learned_potential": {"lattice_angstrom": [[11.115, 0.0, 0.0], [0.0, 11.115, 0.0], [0.0, 0.0, 33.297]], "sites_fractional": [["Ga", 0.0274, 0.027, 0.3983], ["Ga", 0.2164, 0.2249, 0.4221], ["Ga", 0.988, 0.4715, 0.4147], ["Ga", 0.2844, 0.7789, 0.4241], ["Ga", 0.5123, 0.9663, 0.4144], ["Ga", 0.7374, 0.3121, 0.4258], ["Ga", 0.5321, 0.5437, 0.4268], ["Ga", 0.7424, 0.7569, 0.4164], ["P", 0.1269, 0.3651, 0.376], ["As", 0.3832, 0.1266, 0.3813], ["P", 0.1344, 0.8655, 0.3761], ["As", 0.3759, 0.6269, 0.3809], ["P", 0.6176, 0.3976, 0.3781], ["As", 0.8545, 0.1362, 0.3781], ["P", 0.631, 0.8669, 0.3696], ["As", 0.8808, 0.6279, 0.3777], ["Ga", 0.0, 0.2474, 0.3337], ["Ga", 0.2549, 0.0051, 0.3351], ["Ga", 0.0062, 0.7488, 0.3335], ["Ga", 0.2466, 0.5002, 0.3355], ["Ga", 0.5032, 0.2531, 0.3363], ["Ga", 0.7471, 0.0036, 0.3324], ["Ga", 0.4997, 0.7434, 0.333], ["Ga", 0.7483, 0.5057, 0.3345], ["P", 0.125, 0.125, 0.2921], ["As", 0.375, 0.375, 0.2921], ["P", 0.125, 0.625, 0.2921], ["As", 0.375, 0.875, 0.2921], ["P", 0.625, 0.125, 0.2921], ["As", 0.875, 0.375, 0.2921], ["P", 0.625, 0.625, 0.2921], ["As", 0.875, 0.875, 0.2921], ["Ga", 0.0044, 0.0, 0.2504], ["Ga", 0.2456, 0.25, 0.2504], ["Ga", 0.0044, 0.5, 0.2504], ["Ga", 0.2456, 0.75, 0.2504], ["Ga", 0.5044, 0.0, 0.2504], ["Ga", 0.7456, 0.25, 0.2504], ["Ga", 0.5044, 0.5, 0.2504], ["Ga", 0.7456, 0.75, 0.2504], ["P", 0.125, 0.375, 0.2086], ["As", 0.375, 0.125, 0.2086], ["P", 0.125, 0.875, 0.2086], ["As", 0.375, 0.625, 0.2086], ["P", 0.625, 0.375, 0.2086], ["As", 0.875, 0.125, 0.2086], ["P", 0.625, 0.875, 0.2086], ["As", 0.875, 0.625, 0.2086], ["Ga", 0.0044, 0.25, 0.1669], ["Ga", 0.2456, 0.0, 0.1669], ["Ga", 0.0044, 0.75, 0.1669], ["Ga", 0.2456, 0.5, 0.1669], ["Ga", 0.5044, 0.25, 0.1669], ["Ga", 0.7456, 0.0, 0.1669], ["Ga", 0.5044, 0.75, 0.1669], ["Ga", 0.7456, 0.5, 0.1669], ["P", 0.125, 0.125, 0.1252], ["As", 0.375, 0.375, 0.1252], ["P", 0.125, 0.625, 0.1252], ["As", 0.375, 0.875, 0.1252], ["P", 0.625, 0.125, 0.1252], ["As", 0.875, 0.375, 0.1252], ["P", 0.625, 0.625, 0.1252], ["As", 0.875, 0.875, 0.1252], ["Ga", 0.0041, 0.9977, 0.0819], ["Ga", 0.2459, 0.2541, 0.0822], ["Ga", 0.9996, 0.5069, 0.0823], ["Ga", 0.2414, 0.7534, 0.0835], ["Ga", 0.4976, 0.0081, 0.0841], ["Ga", 0.7504, 0.2442, 0.0817], ["Ga", 0.5096, 0.494, 0.0826], ["Ga", 0.7517, 0.743, 0.0827], ["P", 0.1172, 0.3774, 0.0412], ["As", 0.3873, 0.1431, 0.0383], ["P", 0.1282, 0.88, 0.0385], ["As", 0.3598, 0.6109, 0.0431], ["P", 0.6381, 0.3738, 0.0377], ["As", 0.8685, 0.1077, 0.037], ["P", 0.6155, 0.8698, 0.0457], ["As", 0.8846, 0.6338, 0.0342], ["Ga", 0.0027, 0.2452, 0.0008], ["Ga", 0.2445, 0.0272, 0.0019], ["Ga", 0.0331, 0.7485, 0.9889], ["Ga", 0.2167, 0.5102, 0.9967], ["Ga", 0.5461, 0.2311, 0.9928], ["Ga", 0.722, 0.9728, 0.9971], ["Ga", 0.4893, 0.7445, 0.0108], ["Ga", 0.7842, 0.474, 0.9955], ["O", 0.4659, 0.1989, 0.5419], ["O", 0.974, 0.0022, 0.6152], ["O", 0.7162, 0.5535, 0.9498], ["O", 0.7255, 0.4617, 0.6629], ["O", 0.13, 0.6249, 0.969], ["O", 0.3331, 0.656, 0.7143], ["La", 0.4234, 0.8489, 0.905], ["Zn", 0.0656, 0.4191, 0.8272], ["O", 0.5846, 0.6848, 0.6633], ["La", 0.8973, 0.6318, 0.7968], ["La", 0.3743, 0.6846, 0.6463], ["O", 0.5362, 0.8273, 0.77], ["La", 0.2341, 0.0201, 0.828], ["O", 0.8152, 0.8468, 0.4571], ["O", 0.2699, 0.8199, 0.6038], ["O", 0.0614, 0.5302, 0.4601], ["La", 0.563, 0.0522, 0.5842], ["O", 0.7487, 0.6096, 0.7464], ["O", 0.166, 0.2305, 0.6147], ["O", 0.2975, 0.9422, 0.9579], ["La", 0.4569, 0.2159, 0.742], ["O", 0.508, 0.7164, 0.958], ["O", 0.5497, 0.2956, 0.9413], ["La", 0.666, 0.2512, 0.6637], ["O", 0.9394, 0.1876, 0.5171], ["O", 0.9504, 0.3454, 0.5792], ["O", 0.232, 0.8513, 0.8789], ["O", 0.1685, 0.537, 0.802], ["O", 0.9229, 0.636, 0.6209], ["La", 0.6197, 0.8916, 0.695], ["O", 0.4743, 0.9176, 0.5326], ["Zn", 0.1807, 0.1661, 0.7426], ["O", 0.9174, 0.4052, 0.7965], ["O", 0.682, 0.3332, 0.736], ["O", 0.7818, 0.1662, 0.7908], ["La", 0.8052, 0.0751, 0.4784], ["O", 0.0097, 0.6869, 0.7392], ["La", 0.2713, 0.0109, 0.6389], ["O", 0.8152, 0.8534, 0.8053], ["O", 0.7121, 0.7603, 0.5693], ["O", 0.6315, 0.6665, 0.4453], ["La", 0.6829, 0.3604, 0.8086], ["O", 0.5984, 0.0052, 0.4598], ["La", 0.5807, 0.5227, 0.7163], ["La", 0.6859, 0.5715, 0.6048], ["O", 0.262, 0.3278, 0.7482], ["O", 0.1629, 0.879, 0.78], ["O", 0.73, 0.5524, 0.8381], ["La", 0.8958, 0.2883, 0.7355], ["O", 0.6811, 0.2506, 0.4725], ["La", 0.1139, 0.994, 0.9216], ["O", 0.253, 0.0491, 0.5317], ["La", 0.9185, 0.8034, 0.577], ["O", 0.0538, 0.8615, 0.5259], ["La", 0.1744, 0.5274, 0.7291], ["La", 0.3687, 0.344, 0.623], ["O", 0.0154, 0.8106, 0.937], ["La", 0.3334, 0.41, 0.8154], ["La", 0.1368, 0.668, 0.8932], ["La", 0.639, 0.8152, 0.509], ["O", 0.7459, 0.0066, 0.5386], ["O", 0.0245, 0.9913, 0.8503], ["La", 0.849, 0.5045, 0.8953], ["O", 0.5101, 0.4956, 0.7879], ["La", 0.5714, 0.3732, 0.5283], ["O", 0.1297, 0.1452, 0.978], ["La", 0.477, 0.174, 0.8832], ["O", 0.2629, 0.274, 0.4725], ["La", 0.2615, 0.8486, 0.5358], ["La", 0.8711, 0.6442, 0.6911], ["La", 0.782, 0.1881, 0.9276], ["La", 0.8421, 0.8708, 0.8792], ["La", 0.0073, 0.743, 0.4732], ["O", 0.4925, 0.4838, 0.5879], ["O", 0.7767, 0.3207, 0.8744], ["O", 0.8856, 0.189, 0.6684], ["La", 0.1388, 0.2183, 0.5392], ["O", 0.4156, 0.6387, 0.8754], ["O", 0.7338, 0.48, 0.5423], ["O", 0.6504, 0.7716, 0.8839], ["O", 0.6904, 0.0234, 0.6422], ["Zn", 0.8607, 0.9984, 0.6601], ["O", 0.2301, 0.7191, 0.4728], ["La", 0.8575, 0.1599, 0.5825], ["O", 0.4621, 0.981, 0.8505], ["O", 0.2911, 0.4415, 0.9536], ["Zn", 0.6806, 0.7308, 0.9417], ["O", 0.2789, 0.1207, 0.8928], ["O", 0.2451, 0.5062, 0.6463], ["O", 0.7416, 0.0599, 0.8712], ["O", 0.1559, 0.08, 0.6909], ["O", 0.379, 0.3612, 0.8805], ["O", 0.4821, 0.3502, 0.6817], ["O", 0.1077, 0.1072, 0.4364], ["O", 0.8448, 0.8743, 0.6997], ["La", 0.1763, 0.2996, 0.911], ["Zn", 0.0514, 0.1591, 0.6528], ["La", 0.6416, 0.0111, 0.8033], ["O", 0.6693, 0.2415, 0.5926], ["La", 0.2575, 0.4918, 0.484], ["O", 0.1703, 0.4282, 0.5397], ["O", 0.4324, 0.1363, 0.6316], ["O", 0.059, 0.4636, 0.886], ["O", 0.508, 0.2298, 0.8138], ["O", 0.3826, 0.8984, 0.4418], ["La", 0.5715, 0.681, 0.8245], ["La", 0.9746, 0.9217, 0.7608], ["La", 0.4126, 0.0928, 0.4888], ["O", 0.8866, 0.3534, 0.9708], ["O", 0.9834, 0.1704, 0.9102], ["O", 0.0025, 0.4539, 0.6937], ["O", 0.9465, 0.6804, 0.8651], ["O", 0.0221, 0.1361, 0.7655], ["O", 0.9282, 0.6504, 0.5246], ["O", 0.7648, 0.8807, 0.9541], ["La", 0.0515, 0.4587, 0.6237], ["O", 0.8742, 0.3852, 0.4425], ["O", 0.4703, 0.4805, 0.473], ["La", 0.4707, 0.4978, 0.9265], ["O", 0.6333, 0.0972, 0.9744], ["La", 0.9389, 0.1769, 0.8376], ["La", 0.3401, 0.8519, 0.7452], ["La", 0.9175, 0.4433, 0.5166], ["O", 0.1504, 0.2683, 0.838], ["O", 0.5924, 0.0645, 0.7312], ["O", 0.322, 0.07, 0.7633], ["O", 0.399, 0.8862, 0.678]]}, "structure_after_r2scan": {"lattice_angstrom": [[11.115, 0.0, 0.0], [0.0, 11.115, 0.0], [0.0, 0.0, 33.297]], "sites_fractional": [["Ga", 0.0234, 0.0271, 0.3994], ["Ga", 0.2177, 0.2229, 0.4217], ["Ga", 0.9813, 0.4715, 0.4156], ["Ga", 0.2812, 0.7829, 0.4249], ["Ga", 0.5093, 0.9662, 0.4153], ["Ga", 0.7302, 0.3156, 0.4275], ["Ga", 0.5286, 0.5497, 0.4285], ["Ga", 0.7416, 0.7597, 0.4172], ["P", 0.1243, 0.3668, 0.3769], ["As", 0.3824, 0.1258, 0.3811], ["P", 0.1323, 0.868, 0.3761], ["As", 0.374, 0.6309, 0.3814], ["P", 0.6141, 0.4007, 0.3787], ["As", 0.8526, 0.1383, 0.3783], ["P", 0.629, 0.8682, 0.37], ["As", 0.8776, 0.6287, 0.3779], ["Ga", 0.0004, 0.2475, 0.3342], ["Ga", 0.2539, 0.0049, 0.3352], ["Ga", 0.0058, 0.7486, 0.3339], ["Ga", 0.2462, 0.5005, 0.3363], ["Ga", 0.5032, 0.2537, 0.3368], ["Ga", 0.7468, 0.0035, 0.3328], ["Ga", 0.4997, 0.7434, 0.3334], ["Ga", 0.7469, 0.5052, 0.3349], ["P", 0.125, 0.125, 0.2921], ["As", 0.375, 0.375, 0.2921], ["P", 0.125, 0.625, 0.2921], ["As", 0.375, 0.875, 0.2921], ["P", 0.625, 0.125, 0.2921], ["As", 0.875, 0.375, 0.2921], ["P", 0.625, 0.625, 0.2921], ["As", 0.875, 0.875, 0.2921], ["Ga", 0.0044, 0.0, 0.2504], ["Ga", 0.2456, 0.25, 0.2504], ["Ga", 0.0044, 0.5, 0.2504], ["Ga", 0.2456, 0.75, 0.2504], ["Ga", 0.5044, 0.0, 0.2504], ["Ga", 0.7456, 0.25, 0.2504], ["Ga", 0.5044, 0.5, 0.2504], ["Ga", 0.7456, 0.75, 0.2504], ["P", 0.125, 0.375, 0.2086], ["As", 0.375, 0.125, 0.2086], ["P", 0.125, 0.875, 0.2086], ["As", 0.375, 0.625, 0.2086], ["P", 0.625, 0.375, 0.2086], ["As", 0.875, 0.125, 0.2086], ["P", 0.625, 0.875, 0.2086], ["As", 0.875, 0.625, 0.2086], ["Ga", 0.0044, 0.25, 0.1669], ["Ga", 0.2456, 0.0, 0.1669], ["Ga", 0.0044, 0.75, 0.1669], ["Ga", 0.2456, 0.5, 0.1669], ["Ga", 0.5044, 0.25, 0.1669], ["Ga", 0.7456, 0.0, 0.1669], ["Ga", 0.5044, 0.75, 0.1669], ["Ga", 0.7456, 0.5, 0.1669], ["P", 0.125, 0.125, 0.1252], ["As", 0.375, 0.375, 0.1252], ["P", 0.125, 0.625, 0.1252], ["As", 0.375, 0.875, 0.1252], ["P", 0.625, 0.125, 0.1252], ["As", 0.875, 0.375, 0.1252], ["P", 0.625, 0.625, 0.1252], ["As", 0.875, 0.875, 0.1252], ["Ga", 0.0037, 0.9986, 0.0822], ["Ga", 0.2449, 0.2545, 0.0819], ["Ga", 0.003, 0.5021, 0.0813], ["Ga", 0.2439, 0.7479, 0.084], ["Ga", 0.5035, 0.0045, 0.0843], ["Ga", 0.7517, 0.2427, 0.0812], ["Ga", 0.5076, 0.4985, 0.0815], ["Ga", 0.7461, 0.7443, 0.0818], ["P", 0.117, 0.3693, 0.0392], ["As", 0.3934, 0.1442, 0.0414], ["P", 0.1266, 0.874, 0.0418], ["As", 0.365, 0.62, 0.0414], ["P", 0.6373, 0.3731, 0.0389], ["As", 0.8694, 0.1044, 0.0365], ["P", 0.6037, 0.8619, 0.0446], ["As", 0.8824, 0.6303, 0.0356], ["Ga", 0.0077, 0.2302, 0.9961], ["Ga", 0.2587, 0.011, 0.0098], ["Ga", 0.0309, 0.7425, 0.9922], ["Ga", 0.2241, 0.509, 0.9989], ["Ga", 0.5498, 0.2276, 0.9942], ["Ga", 0.7203, 0.9648, 0.9996], ["Ga", 0.4465, 0.784, 0.0016], ["Ga", 0.784, 0.4692, 0.9965], ["O", 0.4486, 0.2054, 0.5474], ["O", 0.9751, 0.9999, 0.6172], ["O", 0.7197, 0.5478, 0.9509], ["O", 0.7346, 0.4588, 0.6647], ["O", 0.128, 0.6197, 0.9731], ["O", 0.3447, 0.6373, 0.7177], ["La", 0.4416, 0.8326, 0.9004], ["Zn", 0.0803, 0.3954, 0.8306], ["O", 0.5882, 0.6767, 0.6662], ["La", 0.9215, 0.6109, 0.7999], ["La", 0.3765, 0.669, 0.6482], ["O", 0.5479, 0.8085, 0.7717], ["La", 0.2346, 0.0192, 0.83], ["O", 0.8182, 0.8521, 0.4565], ["O", 0.2817, 0.8122, 0.6055], ["O", 0.0528, 0.5335, 0.4607], ["La", 0.5604, 0.0505, 0.5865], ["O", 0.7601, 0.5926, 0.7513], ["O", 0.1669, 0.2268, 0.6159], ["O", 0.3451, 0.9015, 0.9764], ["La", 0.466, 0.2009, 0.7432], ["O", 0.5068, 0.7078, 0.957], ["O", 0.5597, 0.2897, 0.9428], ["La", 0.6779, 0.2533, 0.6649], ["O", 0.9405, 0.179, 0.517], ["O", 0.9485, 0.3365, 0.5801], ["O", 0.2405, 0.8377, 0.8867], ["O", 0.1699, 0.5196, 0.8032], ["O", 0.9285, 0.6264, 0.6226], ["La", 0.6222, 0.8821, 0.6942], ["O", 0.4775, 0.9173, 0.5342], ["Zn", 0.1891, 0.1518, 0.745], ["O", 0.9305, 0.384, 0.8003], ["O", 0.6952, 0.3187, 0.7371], ["O", 0.7928, 0.152, 0.7933], ["La", 0.8015, 0.0774, 0.4773], ["O", 0.0186, 0.6814, 0.7409], ["La", 0.2732, 0.9938, 0.6443], ["O", 0.8308, 0.8429, 0.8077], ["O", 0.7093, 0.7596, 0.573], ["O", 0.631, 0.6702, 0.4464], ["La", 0.6954, 0.3501, 0.809], ["O", 0.5967, 0.0044, 0.4602], ["La", 0.5866, 0.5153, 0.7186], ["La", 0.6864, 0.5681, 0.6063], ["O", 0.2714, 0.3142, 0.752], ["O", 0.1705, 0.8677, 0.7859], ["O", 0.7485, 0.5374, 0.8407], ["La", 0.9099, 0.2656, 0.7394], ["O", 0.6721, 0.2534, 0.4739], ["La", 0.1258, 0.983, 0.9268], ["O", 0.2496, 0.0417, 0.5288], ["La", 0.9196, 0.7944, 0.5797], ["O", 0.0602, 0.8448, 0.531], ["La", 0.1847, 0.5071, 0.7299], ["La", 0.3732, 0.3291, 0.625], ["O", 0.0177, 0.8064, 0.941], ["La", 0.3479, 0.4062, 0.8175], ["La", 0.1464, 0.6538, 0.8984], ["La", 0.6455, 0.8164, 0.5111], ["O", 0.7444, 0.004, 0.538], ["O", 0.0355, 0.9853, 0.8624], ["La", 0.8599, 0.4885, 0.8984], ["O", 0.5236, 0.4873, 0.7893], ["La", 0.5635, 0.3734, 0.5302], ["O", 0.1502, 0.1253, 0.9833], ["La", 0.4885, 0.1661, 0.8834], ["O", 0.2673, 0.2714, 0.4718], ["La", 0.2685, 0.8427, 0.5366], ["La", 0.8762, 0.6315, 0.6939], ["La", 0.7835, 0.178, 0.9315], ["La", 0.8534, 0.8554, 0.8833], ["La", 0.0054, 0.7436, 0.4751], ["O", 0.4911, 0.4826, 0.592], ["O", 0.7826, 0.3061, 0.8769], ["O", 0.8895, 0.1789, 0.6716], ["La", 0.1392, 0.2142, 0.54], ["O", 0.429, 0.626, 0.8732], ["O", 0.7289, 0.4725, 0.5444], ["O", 0.6584, 0.762, 0.8853], ["O", 0.6933, 0.0168, 0.6427], ["Zn", 0.8607, 0.9926, 0.6622], ["O", 0.2291, 0.7176, 0.473], ["La", 0.8558, 0.1509, 0.5815], ["O", 0.4759, 0.9746, 0.8494], ["O", 0.2975, 0.4478, 0.9542], ["Zn", 0.6799, 0.7239, 0.9444], ["O", 0.2968, 0.1014, 0.9002], ["O", 0.2474, 0.4916, 0.6495], ["O", 0.7606, 0.0481, 0.8753], ["O", 0.1478, 0.0679, 0.6937], ["O", 0.3864, 0.3511, 0.8827], ["O", 0.4896, 0.3425, 0.6843], ["O", 0.107, 0.1082, 0.4359], ["O", 0.8472, 0.8635, 0.7004], ["La", 0.1939, 0.2892, 0.9149], ["Zn", 0.052, 0.1442, 0.6518], ["La", 0.6562, 0.9914, 0.804], ["O", 0.6667, 0.2358, 0.5932], ["La", 0.2509, 0.4877, 0.4817], ["O", 0.1587, 0.4252, 0.5368], ["O", 0.4306, 0.1221, 0.6364], ["O", 0.0711, 0.4469, 0.8892], ["O", 0.5107, 0.2303, 0.8151], ["O", 0.3792, 0.9016, 0.443], ["La", 0.5954, 0.6667, 0.8229], ["La", 0.9847, 0.9039, 0.7597], ["La", 0.4133, 0.0948, 0.4908], ["O", 0.8835, 0.3503, 0.9722], ["O", 0.994, 0.169, 0.9237], ["O", 0.0079, 0.4413, 0.6973], ["O", 0.9613, 0.6664, 0.869], ["O", 0.0373, 0.117, 0.7729], ["O", 0.909, 0.6528, 0.5238], ["O", 0.7649, 0.873, 0.9568], ["La", 0.0519, 0.4419, 0.6267], ["O", 0.8687, 0.3847, 0.444], ["O", 0.4662, 0.4865, 0.4746], ["La", 0.4825, 0.494, 0.9271], ["O", 0.6333, 0.0913, 0.9775], ["La", 0.9412, 0.1622, 0.8429], ["La", 0.3492, 0.8336, 0.7502], ["La", 0.9145, 0.4438, 0.5181], ["O", 0.1612, 0.2442, 0.8435], ["O", 0.5991, 0.0451, 0.7358], ["O", 0.3283, 0.0559, 0.7652], ["O", 0.3979, 0.8707, 0.6824]]}, "definitions": "The barrier for holes is the channel's valence edge less the insulator's, and that for electrons is the insulator's conduction edge less the channel's. By our own rule, the glass's valence edge passes over one filled level for every 20 anions, which in oxides usually puts it 0.2 to 0.7 eV under the highest, and with nitrogen can put it further. Its conduction edge passes over up to as many empty levels that are spread over fewer than ten atoms.", "run_times": ["r²SCAN and HSE06 on the channel's crystal in our DFT code (8 atoms): 49 s on 16 vCPUs (AMD EPYC).", "melt, quench and vibrations of the glass with PET-MAD, 6 runs (93 atoms): 1,707 to 2,538 s each on 4 vCPUs (AMD EPYC).", "r²SCAN relaxation of the glass in our DFT code, 6 runs (93 atoms): 210 to 1,555 s each on 16 vCPUs (AMD EPYC, Intel Xeon).", "levels of the glass in our DFT code, once with HSE06 and twice with dielectric-dependent PBE0, 6 runs (93 atoms): 296 to 939 s each on 16 vCPUs (AMD EPYC, Intel Xeon).", "melt and quench of the insulator on the channel with PET-MAD, 10 runs (215 atoms): 622 to 1,944 s each on 16 vCPUs (AMD EPYC, Intel Xeon).", "r²SCAN relaxation of the stack in our DFT code, 10 runs (215 atoms): 263 to 791 s each on 16 vCPUs (AMD EPYC, Intel Xeon)."]}